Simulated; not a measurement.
{"property": "hyperfine couplings of a paramagnetic defect, as ESR and ENDOR would see them", "host": "bixbyite Y₂O₃", "formula": "Y2O3", "defect": "Ge on a site of Y next to an interstitial H", "symbol": "Ge_Y–H_i", "charge": -1, "spin_S": "1/2", "lies_on": "site 2 of Y's 2 kinds (6 O at a mean 2.28 Å in the crystal)", "method": "Every coupling is calculated by DFT, and not measured, in the plane-wave PAW program VASP 6.6.1 (a patched build), with the tensors as in Szász, Hornos, Marsman and Gali (Phys. Rev. B 88, 075202). Each is under its method's name: the screened hybrid HSE06; DD-PBE0, an unscreened hybrid with a share of 1/ε∞ = 0.267 of exact exchange (with ε∞ from r²SCAN in our DFT code); the meta-GGA r²SCAN; or the GGA PBEsol. With less exact exchange a trapped carrier tends to spread further. The cell has 160 sites, on r²SCAN's lattice from our DFT code, with the Γ point alone, a cutoff of 400 eV and the PAW files Ge_d_GW, H, O and Y_sv. The starting structure and the spin came from an earlier search over sites, shapes and spins, in r²SCAN and HSE06 in our DFT code. HSE06 relaxed it at that spin, aiming at forces under 0.05 eV/Å. Each method was then made self-consistent at that one structure and spin, from HSE06's orbitals. The contact term includes VASP's perturbative term for the core's polarisation at O, which VASP finds with a GGA's potential in every method. It leaves out the frozen core's polarisation at Ge and Y. The calculation is scalar-relativistic, with no spin–orbit coupling, and so has no g shift and no orbital term. It has no vibrations either. Nuclear spins, moments and abundances are from EasySpin's table, after Stone (IAEA INDC(NDS)-0658 and 0650).", "lab_check": "For nuclei other than transition-metal guests' own, the method passed its check against 73 measured couplings of 45 centres: HSE06's median error in a coupling's size was 7%, with 65 within 30%. DD-PBE0's was 7%, r²SCAN's 10% and PBEsol's 19%. HSE06's median error in 16 measured quadrupole couplings' sizes was 8%, and 58 of 71 centres had the point group of their source's model. Signs weren't checked, and many of the measured values were read from abstracts or from others' tables. Another 8 measured centres have no finished calculation.", "known_error": "In tests in HSE06 on a few centres, the largest coupling of the atom with the most spin changed by up to 7% in a cell twice as large (5 centres, in SiC, AlN, Si₃N₄ and HfO₂), by up to 3% with a higher cutoff and finer grids (9 centres), and by under 1% when relaxed further (10). In the first two of those tests, weaker couplings changed by up to 11% and 6%. All of those were at the Γ point. For five more centres in smaller cells of InGaZnO₄, In₂O₃ and ZnO, three of them at a mean-value point, the higher cutoff and finer grids changed none by over 4%. In narrower gaps the spin reaches further, and the errors are larger: for Se⁺ in Si, in PBEsol, 512 sites on a mesh changed the nearest Si's coupling by about 20%, and a weaker one by over a factor of two. Each PAW file was tested on a few small radicals or free ions, against all-electron X2C in PySCF in the same functional, with the coupling's operator by our own code. Each isotope below has VASP's error in a for the worst test with s-like spin, and for the worst with pure p or d spin, whose a comes from polarisation alone, where there was such a test. Those errors are percentages of the all-electron HSE06 value, and a positive one lies on the side away from zero. With p or d spin, much of r²SCAN's and PBEsol's difference from HSE06 in a is this error in the core's treatment, so b and the atoms' spins compare the functionals more fairly. The field gradients weren't tested in that way. Quadrupole couplings of B, Zn, Ga, Ge and In may be somewhat off. Searching 61 defects again, with three times the random moves, found a lower state at 7 of their 183 stable charges (4%).", "definitions": "Couplings are for H = S·A·I, with the state's whole spin S, and include the sign of the isotope's magnetic moment. The isotropic part a is the contact term. The axial part b is half of the dipolar principal value of largest size, so an axial tensor has a + 2b along its axis and a − b across it. At g = 2, 28.0 MHz splits a line by 1 mT. Vzz is the electric field gradient's principal value of largest size, and η is |Vxx − Vyy|/|Vzz|. In the methods other than HSE06, b and Vzz are from the principal values whose axes lie nearest to HSE06's. An atom's spin is the net spin, in electrons, of all the space that is nearer to it than to any other atom, so a vacancy's is shared among its neighbours. The parts by angular momentum are those within its PAW sphere, which misses much of a diffuse orbital and can take in some of a neighbour's. Places are in Å from the defect's middle. They and the axes are in the Cartesian frame of the primitive cell below. A small v is a vacancy.", "notes": ["In the search this charge was never the lowest, at any Fermi level in the gap, so it would be seen only out of equilibrium, as after light or irradiation."], "structure_in_HSE06": {"in_words": "One Ge lies 0.93 Å from a 6-fold site of Y, with 2 O at 1.92 to 1.93 Å and 1 H at 2.24 Å. One H lies between the sites, with 1 O at 0.99 Å. Those two atoms are 2.24 Å apart.", "atoms_as_element_x_y_z_spin": ["Ge 0.58 -0.64 -0.72 0.45", "H -0.58 0.64 0.72 0.14", "O -1.03 1.23 1.37 0.04", "O 1.56 -1.17 0.85 0.05", "O 1.55 0.86 -1.46 0.05", "Y -2.53 -0.29 2.27 0.00", "O -1.54 -1.85 1.04 0.02", "Y -2.48 2.46 -0.06 0.00", "O -1.32 -1.81 -2.38 0.00", "O -1.55 1.49 -1.76 0.02", "Y 0.24 2.87 2.33 0.00"]}, "spin_on_all_atoms_by_element": {"HSE06": {"Ge": 0.45, "H": 0.14, "O": 0.28, "Y": 0.12}, "DD-PBE0": {"Ge": 0.45, "H": 0.14, "O": 0.28, "Y": 0.12}, "r²SCAN": {"Ge": 0.44, "H": 0.14, "O": 0.3, "Y": 0.12}, "PBEsol": {"Ge": 0.42, "H": 0.13, "O": 0.31, "Y": 0.14}}, "isotopes": {"⁷³Ge": {"I": "9/2", "γ/2π_MHz/T": -1.49, "Q_barn": -0.19, "natural_abundance_percent": 7.73, "tests_on_radicals": {"with s-like spin": {"all_electron_a_in_HSE06_MHz": -209, "VASP's_error_percent": {"HSE06": -3, "r²SCAN": -4, "PBEsol": 0}}, "with pure p spin": {"all_electron_a_in_HSE06_MHz": -60.2, "VASP's_error_percent": {"HSE06": -12, "r²SCAN": -18, "PBEsol": 1}}, "VASP's_error_in_b_in_HSE06_percent": -1}}, "¹H": {"I": "1/2", "γ/2π_MHz/T": 42.577, "natural_abundance_percent": 99.9885, "tests_on_radicals": {"with s-like spin": {"all_electron_a_in_HSE06_MHz": 1440, "VASP's_error_percent": {"HSE06": 0, "r²SCAN": 1, "PBEsol": 0}}}}, "¹⁷O": {"I": "5/2", "γ/2π_MHz/T": -5.774, "Q_barn": -0.0256, "natural_abundance_percent": 0.038, "tests_on_radicals": {"with s-like spin": {"all_electron_a_in_HSE06_MHz": -275, "VASP's_error_percent": {"HSE06": 3, "r²SCAN": 15, "PBEsol": 6}}, "with pure p spin": {"all_electron_a_in_HSE06_MHz": -58.8, "VASP's_error_percent": {"HSE06": 5, "r²SCAN": 69, "PBEsol": 19}}, "VASP's_error_in_b_in_HSE06_percent": 2}}, "⁸⁹Y": {"I": "1/2", "γ/2π_MHz/T": -2.095, "natural_abundance_percent": 100.0, "tests_on_radicals": {"with pure d spin": "none", "with s-like spin": {"all_electron_a_in_HSE06_MHz": -782, "VASP's_error_percent": {"HSE06": 3, "r²SCAN": 4, "PBEsol": 3}}, "VASP's_error_in_b_in_HSE06_percent": 8}}}, "about_the_shells": "No symmetry was imposed on the runs. The approximate point group has those of the crystal's operations that keep the nearby atoms within 0.07 Å (0.2 Å in a flexible network, if its bonds match), and the main spins and their couplings within 15%, in HSE06 or on a mesh if one was run. Spins and tensors are averaged over it, since the supercell and its k-point often have less symmetry than the defect. Where they split like nuclei by more than that, the group found is too low. A shell is the nuclei of one element that lie about as far from the defect's middle and whose principal values match within about 5% of the largest, by symmetry or by chance. Its values are their mean, and its place, neighbours and axis are those of one of them. Only the defect's own atoms, those with the most spin and the most strongly coupled are given, and none that lies nearly as close to the defect's image in the next cell. The values are for one frozen structure, whose spin can be gathered on fewer atoms than ESR finds. A real centre that hops or tunnels between like distortions shows their average, and one on another of the host's sites may differ.", "approximate_point_group": "C1", "shells": [{"nucleus": "⁷³Ge", "count": 1, "role": "the defect's own and the one with the most spin in HSE06", "place_Å": "0.58 -0.64 -0.72", "neighbours": "2 O at 1.92 to 1.93 Å", "spin_on_each_atom": {"HSE06": 0.452, "DD-PBE0": 0.452, "r²SCAN": 0.436, "PBEsol": 0.416}, "spin_in_its_sphere_in_HSE06": {"p": 0.27, "d": 0.003}, "isotropic_a_MHz": {"HSE06": 40.2, "DD-PBE0": 42.2, "r²SCAN": 36.7, "PBEsol": 19.1}, "axial_b_MHz": {"HSE06": -30.6, "DD-PBE0": -30.8, "r²SCAN": -30.9, "PBEsol": -27.7}, "principal_values_in_HSE06_MHz": [72.3, 69.4, -21.1], "axis_of_b_in_HSE06": "-0.60 0.61 0.52", "quadrupole_coupling_eQVzz/h_MHz": {"HSE06": 56.2, "DD-PBE0": 56.9, "r²SCAN": 55.5, "PBEsol": 46.5}, "η_in_HSE06": 0.49}, {"nucleus": "¹H", "count": 1, "role": "the defect's own", "place_Å": "-0.58 0.64 0.72", "from_the_nearest_atom_with_the_most_spin_Å": 2.24, "neighbours": "1 O at 0.99 Å and 2 Y at 2.65 to 2.75 Å", "spin_on_each_atom": {"HSE06": 0.144, "DD-PBE0": 0.144, "r²SCAN": 0.144, "PBEsol": 0.132}, "spin_in_its_sphere_in_HSE06": {"p": 0.009}, "isotropic_a_MHz": {"HSE06": -4.15, "DD-PBE0": -4.99, "r²SCAN": -0.04, "PBEsol": 7.24}, "axial_b_MHz": {"HSE06": 16.8, "DD-PBE0": 17.0, "r²SCAN": 17.7, "PBEsol": 14.4}, "principal_values_in_HSE06_MHz": [29.5, -21.3, -20.7], "axis_of_b_in_HSE06": "-0.47 0.57 0.68"}, {"nucleus": "¹⁷O", "count": 1, "place_Å": "-1.03 1.23 1.37", "from_the_nearest_atom_with_the_most_spin_Å": 3.23, "neighbours": "1 H at 0.99 Å and 3 Y at 2.28 to 2.38 Å", "spin_on_each_atom": {"HSE06": 0.038, "DD-PBE0": 0.038, "r²SCAN": 0.041, "PBEsol": 0.034}, "spin_in_its_sphere_in_HSE06": {"s": 0.004, "p": 0.029}, "isotropic_a_MHz": {"HSE06": -36.3, "DD-PBE0": -36.2, "r²SCAN": -40.0, "PBEsol": -35.8}, "core's_part_of_a_in_HSE06_MHz": 4.63, "axial_b_MHz": {"HSE06": -6.35, "DD-PBE0": -6.43, "r²SCAN": -6.76, "PBEsol": -5.46}, "principal_values_in_HSE06_MHz": [-49.0, -30.1, -29.9], "axis_of_b_in_HSE06": "-0.47 0.58 0.67", "quadrupole_coupling_eQVzz/h_MHz": {"HSE06": -6.96, "DD-PBE0": -6.98, "r²SCAN": -6.99, "PBEsol": -6.41}, "η_in_HSE06": 0.02}, {"nucleus": "¹⁷O", "count": 1, "place_Å": "1.55 0.86 -1.46", "from_the_nearest_atom_with_the_most_spin_Å": 1.93, "neighbours": "1 Ge at 1.93 Å and 3 Y at 2.24 to 2.41 Å", "spin_on_each_atom": {"HSE06": 0.053, "DD-PBE0": 0.053, "r²SCAN": 0.057, "PBEsol": 0.055}, "spin_in_its_sphere_in_HSE06": {"s": 0.001, "p": 0.032}, "isotropic_a_MHz": {"HSE06": -3.28, "DD-PBE0": -3.52, "r²SCAN": -10.6, "PBEsol": 0.02}, "core's_part_of_a_in_HSE06_MHz": 5.88, "axial_b_MHz": {"HSE06": -7.9, "DD-PBE0": -7.94, "r²SCAN": -7.99, "PBEsol": -7.84}, "principal_values_in_HSE06_MHz": [-19.1, 4.97, 4.27], "axis_of_b_in_HSE06": "0.60 -0.58 -0.56", "quadrupole_coupling_eQVzz/h_MHz": {"HSE06": -2.72, "DD-PBE0": -2.71, "r²SCAN": -2.7, "PBEsol": -2.57}, "η_in_HSE06": 0.25}, {"nucleus": "¹⁷O", "count": 1, "place_Å": "1.56 -1.17 0.85", "from_the_nearest_atom_with_the_most_spin_Å": 1.92, "neighbours": "1 Ge at 1.92 Å and 3 Y at 2.23 to 2.39 Å", "spin_on_each_atom": {"HSE06": 0.054, "DD-PBE0": 0.054, "r²SCAN": 0.057, "PBEsol": 0.055}, "spin_in_its_sphere_in_HSE06": {"s": 0.001, "p": 0.032}, "isotropic_a_MHz": {"HSE06": -3.1, "DD-PBE0": -3.33, "r²SCAN": -10.5, "PBEsol": 0.1}, "core's_part_of_a_in_HSE06_MHz": 5.84, "axial_b_MHz": {"HSE06": -7.83, "DD-PBE0": -7.88, "r²SCAN": -7.82, "PBEsol": -7.66}, "principal_values_in_HSE06_MHz": [-18.8, 5.14, 4.33], "axis_of_b_in_HSE06": "-0.53 0.65 0.55", "quadrupole_coupling_eQVzz/h_MHz": {"HSE06": -2.29, "DD-PBE0": -2.28, "r²SCAN": -2.27, "PBEsol": -2.11}, "η_in_HSE06": 0.23}, {"nucleus": "¹⁷O", "count": 1, "place_Å": "-1.55 1.49 -1.76", "from_the_nearest_atom_with_the_most_spin_Å": 3.18, "neighbours": "3 Y at 2.17 to 2.24 Å", "spin_on_each_atom": {"HSE06": 0.02, "DD-PBE0": 0.02, "r²SCAN": 0.021, "PBEsol": 0.022}, "spin_in_its_sphere_in_HSE06": {"s": 0.001, "p": 0.013}, "isotropic_a_MHz": {"HSE06": -9.76, "DD-PBE0": -9.88, "r²SCAN": -11.1, "PBEsol": -8.48}, "core's_part_of_a_in_HSE06_MHz": 2.06, "axial_b_MHz": {"HSE06": -2.71, "DD-PBE0": -2.72, "r²SCAN": -3.0, "PBEsol": -2.8}, "principal_values_in_HSE06_MHz": [-15.2, -7.11, -6.98], "axis_of_b_in_HSE06": "-0.50 0.65 -0.57", "quadrupole_coupling_eQVzz/h_MHz": {"HSE06": 0.77, "DD-PBE0": 0.78, "r²SCAN": 0.85, "PBEsol": 0.79}, "η_in_HSE06": 0.83}, {"nucleus": "¹⁷O", "count": 1, "place_Å": "-1.54 -1.85 1.04", "from_the_nearest_atom_with_the_most_spin_Å": 3.01, "neighbours": "3 Y at 2.19 to 2.21 Å", "spin_on_each_atom": {"HSE06": 0.016, "DD-PBE0": 0.016, "r²SCAN": 0.017, "PBEsol": 0.018}, "spin_in_its_sphere_in_HSE06": {"s": 0.001, "p": 0.01}, "isotropic_a_MHz": {"HSE06": -7.62, "DD-PBE0": -7.7, "r²SCAN": -8.48, "PBEsol": -6.92}, "core's_part_of_a_in_HSE06_MHz": 1.67, "axial_b_MHz": {"HSE06": -2.42, "DD-PBE0": -2.44, "r²SCAN": -2.64, "PBEsol": -2.4}, "principal_values_in_HSE06_MHz": [-12.5, -5.35, -5.05], "axis_of_b_in_HSE06": "0.40 0.82 -0.42", "quadrupole_coupling_eQVzz/h_MHz": {"HSE06": -0.67, "DD-PBE0": -0.68, "r²SCAN": -0.69, "PBEsol": -0.62}, "η_in_HSE06": 0.81}, {"nucleus": "⁸⁹Y", "count": 1, "place_Å": "0.21 -3.16 -2.99", "from_the_nearest_atom_with_the_most_spin_Å": 3.42, "neighbours": "6 O at 2.13 to 2.37 Å", "spin_on_each_atom": {"HSE06": 0.038, "DD-PBE0": 0.038, "r²SCAN": 0.037, "PBEsol": 0.041}, "spin_in_its_sphere_in_HSE06": {"s": 0.001, "p": 0.007, "d": 0.017, "f": 0.002}, "isotropic_a_MHz": {"HSE06": -4.01, "DD-PBE0": -4.08, "r²SCAN": -2.99, "PBEsol": -4.43}, "axial_b_MHz": {"HSE06": -1.12, "DD-PBE0": -1.12, "r²SCAN": -1.27, "PBEsol": -1.12}, "principal_values_in_HSE06_MHz": [-6.24, -3.03, -2.77], "axis_of_b_in_HSE06": "0.39 0.57 0.72"}], "agreement_between_methods": {"about": "Each is against HSE06. The overlap is 1 − Σ|s − s′|/Σ(|s| + |s′|) over all atoms, and is 1 where their spins are the same. The counts and the mean are over the shells above that have a principal value of 5 MHz or more in HSE06, and the mean is of the changes' sizes, in the principal value whose axis lies nearest to that of HSE06's largest. DD-PBE0 has nearly HSE06's share of exact exchange in this host, so their agreement is little test.", "DD-PBE0": {"overlap_of_the_atoms'_spins": 1.0, "shells_with_the_same_sign_of_a": "8 of 8", "same_strongest_shell": true, "mean_change_in_the_largest_principal_value_percent": 1}, "r²SCAN": {"overlap_of_the_atoms'_spins": 0.98, "shells_with_the_same_sign_of_a": "8 of 8", "same_strongest_shell": true, "mean_change_in_the_largest_principal_value_percent": 18}, "PBEsol": {"overlap_of_the_atoms'_spins": 0.95, "shells_with_the_same_sign_of_a": "5 of 8", "same_strongest_shell": true, "mean_change_in_the_largest_principal_value_percent": 15}}, "host_crystal": {"space_group": "Ia-3", "primitive_cell_Å": ["5.3045 5.3045 5.3045", "5.3045 -5.3045 -5.3045", "-5.3045 5.3045 -5.3045"], "supercell_matrix": [[-1, 1, 0], [0, -1, 1], [1, 2, 1]], "nearest_image_Å": 15}, "run_times": ["a rough start in PBEsol or PBEsol+U, an HSE06 relaxation, and the couplings in HSE06 and then in the three other methods, in VASP (161 atoms): 6,397 s on 32 vCPUs (Intel Xeon)."]}